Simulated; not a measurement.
{"formula": "Ga0.1Sc0.9TaO4", "space_group": "P2/c", "property": "random alloy", "of": {"alloy": "Ga1-xScxTaO4", "x": 0.9}, "method": {"name": "r²SCAN on a special quasirandom cell of 120 atoms, at 0 K and without the entropy of mixing; the gap is HSE06's without spin–orbit coupling, self-consistent on one k-point, plus what a dense mesh adds in the end members, and with degenerate band edges averaged", "program": "The DFT code, and icet 4.0 for the arrangement"}, "notes": ["In our tests two codes' mixing energies differed by up to 1.3 meV per atom, which here would be 0.09 eV in the interaction parameter.", "The cell holds only 2 Ga atoms, so it is a rough stand-in for a random alloy.", "The distances are means over each shared site's 6 nearest atoms."], "caution": "Some of these results are doubtful; see the notes after them.", "structure": {"cell": {"a": 4.785, "b": 5.681, "c": 5.095, "beta": 88.76}, "sites": [[{"Ga": 0.1, "Sc": 0.9}, "2e", 0, 0.1759, 0.25], ["Ta", "2f", 0.5, 0.6781, 0.25], ["O", "4g", 0.2351, 0.1157, 0.9072], ["O", "4g", 0.2815, 0.3926, 0.4338]], "relaxed_in": "r²SCAN", "starting_structure": "one between the relaxed GaTaO4 and ScTaO4, both begun in the structure of GaTaO4, which is a calculated one from the Materials Cloud three-dimensional crystals database, as copied in the data set Massive Atomic Diversity"}, "values": {"band_gap_eV": 5.68, "band_gap_with_spin_orbit_eV": 5.67, "gap_type": null, "bowing_at_this_x_eV": null, "end_members_gaps_in_this_structure_eV": {"GaTaO4": 5.17, "ScTaO4": 5.84}, "mixing_energy_meV_per_atom": 3.3, "interaction_parameter_eV_per_shared_site": 0.222, "formation_energy_eV_per_atom": -3.399, "density_g_per_cm3": 7.01, "volume_Å3_per_atom": 11.54, "volume_above_vegards_law_percent": 0.0, "mean_nearest_neighbour_distances_Å": {"Ga–O": 2.02, "Sc–O": 2.11}}, "ground_state": {"method": "r²SCAN", "program": "dft", "energy_above_hull_meV_per_atom": 3}, "notes_on_the_results": {"notes": ["The conduction bottom has only 38% of its weight at Γ, unlike an end member's, so the gap counts as neither direct nor indirect. It may be narrower in a larger cell.", "The bowing has no value, since a band edge is unlike the end members'. Taken as they stand, the gaps would give 1.57 eV.", "That figure is of the gap at Γ, which is 5.69 eV in GaTaO4 and 5.84 in ScTaO4.", "The structure is the supercell's average, in GaTaO4's symmetry, and the atoms lie up to 0.11 Å from its sites. A learned potential took the relaxation's first steps, and DFT finished it.", "The formation energy is relative to hcp Sc (ferromagnetic in r²SCAN, unlike the real metal; the moments lower that metal by about 40 meV per Sc atom), α-Ga, bcc Ta and O₂ molecules."], "on_the_method": {"known_error": "In our tests on 35 oxides of early transition metals to which it gave over 4 eV, HSE06's gap was always wider than the measured one, mostly an edge of absorption, by 1.0 eV on average."}}, "run_times": {"this_property": ["r²SCAN single point, 4 runs (12 atoms): from 3 s (48 k-points) to 36 s (300 k-points) on 4 vCPUs, summing to 74 s.", "r²SCAN relaxation (12 atoms, 72 k-points, 6 steps): 8 s on 4 vCPUs (AMD EPYC).", "r²SCAN single point with band energies (12 atoms, 72 k-points, bands at 163 k-points): 9 s on 16 vCPUs (AMD EPYC).", "r²SCAN single point with band energies, 2 runs (12 atoms, 72 k-points): 7 s (bands at 85 k-points) and 11 s (bands at 99 k-points) on 4 vCPUs (Intel Xeon).", "r²SCAN+SOC single point with band energies (12 atoms, 48 k-points, bands at 16 k-points): 6 s on 16 vCPUs (AMD EPYC).", "The learned potential PET-MAD, first guess at the structure, which DFT may not use (12 atoms): 15 s on 4 vCPUs (AMD EPYC).", "r²SCAN single point, 4 runs (12 atoms): from 9 s (80 k-points) to 14 s (300 k-points) on 4 vCPUs (Intel Xeon), summing to 44 s.", "r²SCAN relaxation, 3 runs (12 atoms): from 6 s (48 k-points, 2 steps) to 13 s (72 k-points, 6 steps) on 4 vCPUs (Intel Xeon), summing to 31 s.", "r²SCAN relaxation (120 atoms, 2×2×2 k-mesh, 5 steps): 79 s on 16 vCPUs (Intel Xeon).", "r²SCAN single point with band energies, 2 runs: 8 s (12 atoms, 72 k-points, bands at 147 k-points) and 78 s (120 atoms, 1 k-point, bands at 12 k-points) on 16 vCPUs (Intel Xeon).", "r²SCAN single point with band energies, 4 runs (12 atoms): from 6 s to 7 s (both of those: 10 k-points, bands at 9 k-points) on 4 vCPUs (Intel Xeon), summing to 27 s.", "The learned potential PET-MAD, relaxations of the shaken end members, with the choice of their supercell (120 atoms): 28 s on 4 vCPUs (Intel Xeon).", "HSE06 single point with band energies, 4 runs (12 atoms, bands at 9 k-points): from 8 s (48 k-points) to 13 s (10 k-points) on 16 vCPUs, summing to 46 s.", "icet and the learned potential PET-MAD, search for a special quasirandom structure, and its relaxation to start DFT from (120 atoms): 45 s on 4 vCPUs (Intel Xeon).", "r²SCAN+SOC single point with band energies, 2 runs (12 atoms, 10 k-points, bands at 9 k-points): 15 to 16 s each on 4 vCPUs (Intel Xeon).", "HSE06 single point with unfolded bands (120 atoms, 1 k-point, bands at 9 k-points): 59 min on 16 vCPUs (Intel Xeon).", "Together these used 17 vCPU-hours.", "Of these, the runs added for a random alloy's supercell (methods run: r²SCAN, a learned potential, HSE06, r²SCAN+SOC) used 17 vCPU-hours.", "A calculation may also rest on runs that weren't added for it.", "Its runs, timed or not, include those on its pure end members."]}}